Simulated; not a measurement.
{"formula": "Nb4N3", "space_group": "I4/mmm", "property": "core-level shift in X-ray photoemission", "of": {"line": "N 1s", "reference": "TiN, in space group 225"}, "method": {"name": "r²SCAN without spin–orbit coupling, with a core electron lifted to the Fermi level on one atom in a supercell of 56 atoms, and the valence electrons relaxed (ΔSCF). Our own script subtracts the reference crystal's result", "program": "VASP 6.6.1", "known_error": "In our tests on 43 lines of metals it missed the measured shifts by 0.3 eV on average, and Pd's and Pt's in intermetallics were about 0.6 too high."}, "notes": ["The sites of N are numbered as the structure lists them, and a value without a site is the mean over its atoms.", "A positive shift is a higher binding energy than the reference's. The initial-state part is from the level's depth in the ground state, and the screening part is positive where the hole is screened less well than in the reference. Satellites, vibrations and surfaces are left out.", "The level's depth is from the crystal's own cell, and the screening part from two runs of the supercell with the same settings, with the hole and without. There the hole's atom is a species of its own, and the others may have softer PAW files.", "The reference was calculated at its measured structure."], "values": {"binding_energy_from_the_fermi_level_eV": 397.55, "binding_energy_shift_eV": 0.38, "initial_state_part_eV": 0.36, "screening_part_eV": 0.02, "binding_energy_from_the_fermi_level_by_site_eV": {"N1": 397.56, "N2": 397.54}, "binding_energy_shift_by_site_eV": {"N1": 0.39, "N2": 0.37}, "initial_state_part_by_site_eV": {"N1": 0.36, "N2": 0.36}, "screening_part_by_site_eV": {"N1": 0.03, "N2": 0.01}, "counted_from": "the Fermi level", "reference_counted_from": "the Fermi level"}, "structure": {"cell": {"a": 4.397, "c": 8.61}, "sites": [["Nb", "4c", 0, 0.5, 0], ["Nb", "4e", 0, 0, 0.2596], ["N", "2a", 0, 0, 0], ["N", "4d", 0, 0.5, 0.25]], "relaxed_in": "r²SCAN", "starting_structure": "a calculated one from the Materials Project"}, "ground_state": {"method": "r²SCAN", "program": "our DFT code", "energy_above_hull_meV_per_atom": 80, "magnetic_order": "none"}, "run_times": {"this_property": ["VASP, r²SCAN ground state with its core levels, 2 runs: 46 s (2 atoms, 22×22×22 k-mesh) and 56 s (7 atoms, 1,024 k-points) on 16 vCPUs (AMD EPYC).", "VASP, r²SCAN ΔSCF core-level binding energy from a ground state and a core-hole run, 3 runs: from 5.6 min (56 atoms, 32 k-points) to 6.1 min (54 atoms, 4×4×4 k-mesh) on 16 vCPUs, summing to 18 min.", "Together these used 5.2 vCPU-hours.", "Its runs, timed or not, include those on its reference."]}}